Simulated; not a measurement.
{"formula": "Cd2GeSiP4", "space_group": "I-4", "property": "point defect", "of": {"defect": "Cr on Ge's site"}, "method": {"name": "HSE06 supercell at one k-point, with the atoms held where r²SCAN left them after a search in PBEsol, and corrected for its size", "program": "VASP 6.6.1, with our DFT code for the band gap and the permittivities, and pydefect 0.10.1 for the correction", "known_error": "Twelve levels of V to Ni in five semiconductors, none an oxide or halide, lay 0.2 eV too near the valence band on average and up to 0.75."}, "notes": ["Charges from +2 to −4 were calculated, in a supercell of 48 atoms whose images lie 10.5 Å apart. There, at one mean-value k-point, away from Γ, VASP relaxed 35 defect structures with PBEsol, and then, with r²SCAN, the best at each charge that the defect held. A relaxation stops, often at its first step in the second functional, once it is predicted to gain under 4 meV more in the first or 8 meV in the second, and that gain is counted. One that runs out of steps may have up to 50 meV left. The size correction (after Kumagai and Oba) uses a static permittivity of 12.5 to 12.8 by axis.", "VASP then ran HSE06 on five of the defect's structures and on the perfect cell, with the atoms held. Those are the states that were stable in r²SCAN or might become so, with any other spin that lay lowest in PBEsol but that neither of the two could hold, and the hybrid hasn't tested any other charge. The valence-band top is the perfect cell's highest level, moved by r²SCAN's step from its k-point to the true top, and the gap of 2.1 eV is HSE06's by our DFT code.", "Where Cr has a partly filled d or f shell, its levels are less sure, since its structures and spins come from semilocal functionals, and a hybrid too can misplace such a shell.", "Only the nearest neighbours are listed, so longer bonds may be left out.", "The remaining notes are on the crystal's structure and ground state.", "The gap in r²SCAN is typically 20 to 30% too narrow, by our tests."], "structure": {"cell": {"a": 5.728, "c": 10.65}, "sites": [["Cd", "2a", 0, 0, 0], ["Cd", "2c", 0, 0.5, 0.25], ["Ge", "2b", 0, 0, 0.5], ["Si", "2d", 0, 0.5, 0.75], ["P", "8g", 0.2101, 0.2561, 0.628]], "relaxed_in": "r²SCAN", "starting_structure": "a calculated one from the Open Quantum Materials Database"}, "values": {"host_band_gap_eV": 2.08, "stable_charges": [0, -1, -2], "transition_levels": [{"charges": "0/-1", "above_valence_band_eV": 0.94, "below_conduction_band_eV": 1.14}, {"charges": "-1/-2", "above_valence_band_eV": 1.63, "below_conduction_band_eV": 0.45}]}, "ground_state": {"method": "r²SCAN", "program": "our DFT code", "energy_above_hull_meV_per_atom": 0, "magnetic_order": "none"}, "notes_on_the_results": {"notes": ["As the Fermi level rises through the gap, the defect's charge goes from 0 to −1, then −2. (0/−1) lies 0.94 eV above the valence-band top and 1.14 eV below the conduction-band bottom. (−1/−2) lies 1.63 eV above the valence-band top and 0.45 eV below the conduction-band bottom. No positive state was found to be stable in the gap (though the crossing (+1/0) lies only 0.13 eV inside the valence band).", "Counting from the valence-band top, the study from r²SCAN's energies, in the same gap, has (+1/0) at 0.09 eV; (0/−1) at 1.18 eV; (−1/−2) at 1.80 eV.", "At a charge of 0, with two unpaired electrons and 81% of the atoms' spin on one Cr, it has 4 P at 2.29 Å, where Ge had 4 P at 2.34 Å. At a charge of −1, with three unpaired electrons and 87% of the atoms' spin on one Cr, it has 4 P at 2.33 Å, where Ge had 4 P at 2.34 Å. At a charge of −2, with four unpaired electrons and 91% of the atoms' spin on one Cr, it has 4 P at 2.34 to 2.39 Å, where Ge had 4 P at 2.34 Å."]}, "run_times": {"this_property": ["Our DFT code, r²SCAN single point (8 atoms, 4×4×4 k-mesh): 10 s on 4 vCPUs (AMD EPYC).", "Our DFT code, HSE06 single point with band energies (8 atoms, 4×4×4 k-mesh, bands at 1 k-point): 28 s on 16 vCPUs (AMD EPYC).", "Our DFT code, r²SCAN single point with band energies (8 atoms, 5×5×5 k-mesh, bands at 4 k-points): 7 s on 4 vCPUs (AMD EPYC).", "Our DFT code, r²SCAN DFPT Γ-point phonons, permittivity and Born charges with their ground state (8 atoms, 5×5×5 k-mesh, further k-points of its own for the field's response): 30 s on 16 vCPUs (AMD EPYC).", "pydefect, finite-size charge corrections, 40 runs: 2 to 3 s each on 4 vCPUs, summing to 84 s.", "Its runs, timed or not, include those on the perfect crystal, and the semilocal search for the defect's structures."]}}